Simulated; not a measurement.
{"step": "CH3C(O)2CHC(CH2)O* + O* → CH3C(O)2CC(CH2)O* + OH*", "face": "Rh(211)", "about": "Part of a network of reactions for the thermal atomic layer deposition of Rh on itself. The slab was cut from the crystal at rev-vdW-DF2's lattice (a = 3.811 Å), and is 8.4 Å thick, with its lowest 50% of atoms held. It has (111) terraces three atoms wide, between (100) steps. In rev-vdW-DF2's tests of this slab with Cl, CO and an adatom, a finer k-mesh than the energies' moved an energy of adsorption by up to 0.02 eV (1.3%), a wider cell (where the site was the same) by 0.006 eV (0.4%), and more held layers by 0.03 eV (1.7%), where the percentages are of those energies' mean size. The clean slab has no moment in rev-vdW-DF2, but r²SCAN+rVV10 has a magnetic state that is 2 meV an atom lower, which isn't used.", "method": "Plane-wave PAW DFT in our DFT code. rev-vdW-DF2 made the structures and vibrations, from starts that learned potentials proposed, and r²SCAN+rVV10, optB88-vdW and RPBE are single points on those structures. optB88-vdW is close kin to rev-vdW-DF2, so their agreement shows little, and RPBE has no dispersion, so it binds large fragments too weakly. A star marks what is adsorbed. Each fragment is alone in its cell on a clean face, where a film that grows is crowded and rough. Energies are electronic, with no zero-point energy unless they say so. The slab is Rh72, with its lowest 36 atoms held, in a cell of 1.07 nm² by 25 Å, with a dipole correction. Its k-mesh is 2×2 shifted for structures and 3×3 for energies, which are extrapolated from a Gaussian smearing of 0.2 eV. Each energy had a search for lower electronic states. rev-vdW-DF2's also tested for a magnet, and the other methods have spin only where it found one. Wavenumbers are with the slab held still, so by the reduced mass the stretch of a bond to one of its atoms is too low, by up to about half where that atom is much the lighter. Reactants and products are each at their lowest found, and apart, from runs that aren't among those timed here. Atoms count as bonded within 1.22 times the sum of their covalent radii plus 0.1 Å, and hollows of different stacking aren't told apart.", "search": "The learned potential PET-MAD began 18 scans and 40 guesses with the bonds half made, and refined the lowest, which it also tried at 24 other places. Another learned potential climbed from 32 copies of the lowest tops. DFT tried 2 of the lowest paths, and a lower one may exist. Moves between sites and conformers are taken to be faster than the step. One calculator jumped between all these structures, which is the likely cause of any warning on its trajectory's energy.", "known_errors": ["Against 15 barriers of small molecules on Ru, Rh, Ir and NiAl, derived from measurements (three are those of functionals that match molecular beams, one of them RPBE), the mean absolute error was 0.41 eV (46% of the mean size) in rev-vdW-DF2, 0.50 (55%) in r²SCAN+rVV10, 0.35 (39%) in optB88-vdW and 0.16 (18%) in RPBE. On average rev-vdW-DF2 put the 7 from the gas 0.56 eV (77%) too low, the 5 splittings on the surface 0.29 eV (31%) too low and the 3 recombinations 0.28 eV (22%) too high. In rev-vdW-DF2, 29 differences between them of over 0.2 eV (0.87 on average) were 58% off, and 86% had the right sign. So rev-vdW-DF2 missed our pass mark (0.2 eV and 25%, with differences under 50% off and 85% right in sign). RPBE met it. Trends between faces are barely tested. No measured case had a halogen, a precursor or a large ligand, or was on Mo or a silicide.", "A random 162 steps were searched again on PET-MAD alone, about three times as hard and from another seed. In rev-vdW-DF2 its top was over 0.1 eV lower (about 14% of a typical barrier) in 24, and that much higher in 11. Only 10 of the lower ones were converged saddles that lead to the products, and those were at most 0.5 eV lower.", "As a test of the program alone, VASP made r²SCAN+rVV10 single points on the same structures for 1099 steps of smaller fragments without spin. Its barriers differed from our DFT code's by a mean 0.004 eV (0.6% of their mean size), and by at most 0.03."], "outcome": "The top is a saddle that was converged on DFT's forces, with a negative curvature along its mode. DFT relaxations from its two sides gave the structures before and after it. Those could stop at 0.05 eV/Å, so either may be a shelf and no true minimum.", "top_above_the_reactants_eV": {"rev-vdW-DF2": 1.64, "r²SCAN+rVV10": 1.71, "optB88-vdW": 1.69, "RPBE": 1.8, "range": "0.16 eV, 9% of their mean size (0.07 eV without RPBE)"}, "reaction_energy_eV": {"rev-vdW-DF2": -0.1, "r²SCAN+rVV10": -0.09, "optB88-vdW": -0.08, "RPBE": -0.13, "range": "0.05 eV, of values near zero (0.02 eV without RPBE)", "signs": "agree"}, "rates": {"about": "By transition-state theory, at kT/h over the highest in free energy of the top and the two sides, with no tunnelling, diffusion or count of equivalent paths. Where two fragments meet, a constant is per site, and is to be multiplied by both coverages. The adsorbate's atoms vibrate harmonically on a rigid slab, with imaginary modes and those under 50 cm⁻¹ raised to that, which understates the entropy of what is loosely bound.", "°C": [200, 300, 400], "forward": {"rev-vdW-DF2_zero_point_change_to_the_top_eV": -0.17, "rev-vdW-DF2_prefactor_over_the_top_at_300_°C_per_s": "6.0e+12", "log10_rate_constant_per_s": {"rev-vdW-DF2": [-3.0, -0.2, 1.8], "r²SCAN+rVV10": [-3.7, -0.8, 1.3], "optB88-vdW": [-3.5, -0.6, 1.4], "RPBE": [-4.7, -1.6, 0.6], "range": [1.7, 1.4, 1.2], "range_without_RPBE": [0.7, 0.6, 0.5]}}, "backward": {"rev-vdW-DF2_zero_point_change_to_the_top_eV": -0.13, "rev-vdW-DF2_prefactor_over_the_top_at_300_°C_per_s": "2.3e+12", "log10_rate_constant_per_s": {"rev-vdW-DF2": [-4.8, -1.8, 0.3], "r²SCAN+rVV10": [-5.5, -2.3, -0.1], "optB88-vdW": [-5.1, -2.0, 0.1], "RPBE": [-6.8, -3.5, -1.1], "range": [2.0, 1.7, 1.4], "range_without_RPBE": [0.7, 0.5, 0.4]}}}, "in_rev-vdW-DF2": {"apart": {"CH3C(O)2CHC(CH2)O*": "C to 1 Rh (×2); O to 1 Rh; O to 2 Rh (×2)", "O*": "O to 2 Rh", "CH3C(O)2CC(CH2)O*": "C to 1 Rh; O to 1 Rh (×2); C to 2 Rh; O to 2 Rh", "OH*": "O to 2 Rh"}, "along_the_path": {"before": {"eV_against_the_top_on_the_structures_mesh": -1.52, "parting_C6–H7_Å": 1.1, "forming_H7–O15_Å": 2.5, "bonded": "C to 1 Rh (×2); O to 1 Rh; O to 2 Rh (×2); O to 3 Rh"}, "top": {"eV_against_the_top_on_the_structures_mesh": 0.0, "parting_C6–H7_Å": 1.56, "forming_H7–O15_Å": 1.12, "bonded": "C to 1 Rh (×2); O to 1 Rh; O to 2 Rh (×3)"}, "after": {"eV_against_the_top_on_the_structures_mesh": -0.67, "parting_C6–H7_Å": 5.25, "forming_H7–O15_Å": 0.98, "bonded": "C to 1 Rh (×3); O to 1 Rh; O to 2 Rh (×3)"}}, "at_the_top": {"bonds_to_the_slab_Å": {"C1–Rh(s)": [2.15], "O5–Rh(s)": [2.01], "C6–Rh(s)": [2.02], "O13–Rh(s)": [2.09, 2.1], "O14–Rh(s)": [2.04, 2.12], "O15–Rh(s)": [2.06, 2.08]}, "own_bonds_Å": {"C1–C4": 1.46, "C4–O5": 1.33, "C4–C6": 1.46, "C6–C8": 1.52, "C8–C9": 1.52, "C8–O13": 1.43, "C8–O14": 1.44}, "bader_charge_e": -1.92, "bader_charges_e": {"C1": -0.11, "C4": 0.61, "O5": -1.01, "C6": -0.25, "C8": 0.9, "C9": 0.03, "O13": -0.93, "O14": -0.92, "O15": -0.9}, "work_function_eV": {"clean": 5.15, "with_it": 5.06}, "d_band_centre_of_the_bonded_atoms_when_clean_eV": -1.75, "largest_move_of_a_slab_atom_Å": 0.15, "wavenumbers_cm-1": "724i 120 136 174 205 220 225 251 285 294 341 376 396 434 452 466 494 543 566 584 644 717 723 738 815 877 928 941 978 1031 1055 1123 1143 1209 1224 1309 1341 1389 1419 1424 2946 2991 3021 3042 3096", "structure_Å": "C1 0.00 0.00 1.53; H2 0.95 0.02 2.08; H3 -0.58 -0.92 1.63; C4 -0.72 1.27 1.56; O5 0.00 2.35 1.85; C6 -2.12 1.45 1.21; H7 -2.71 2.88 1.45; C8 -3.14 0.34 1.37; C9 -3.45 -0.02 2.82; H10 -2.53 -0.32 3.34; H11 -4.17 -0.85 2.84; H12 -3.89 0.85 3.32; O13 -4.35 0.74 0.73; O14 -2.59 -0.81 0.71; O15 -3.03 3.92 1.23; Rh(s) 0.33 0.24 -0.59; Rh(s) 0.65 2.87 0.02; Rh(s) -1.77 1.97 -0.71; Rh(s) -4.23 1.16 -1.32; Rh(s) -5.72 -0.67 0.02; Rh(s) -2.13 -0.58 -1.34; Rh(s) -3.66 -2.40 0.02; Rh(s) -3.93 3.73 -0.64; Rh(s) -1.51 4.57 0.00"}}, "run_times": ["a search for a fragment's poses with the learned potential PET-MAD (86 atoms): 830 s on 16 vCPUs (Intel Xeon).", "a search for a step's saddles with the learned potential PET-MAD (87 atoms): 2,248 s on 16 vCPUs (Intel Xeon).", "rev-vdW-DF2 search for a saddle and its ends in our DFT code, with the learned potential PET-MAD choosing the steps (87 atoms): 885 s on 16 vCPUs (AMD EPYC).", "rev-vdW-DF2 relaxation of a slab in our DFT code (72 atoms): 34 s on 16 vCPUs (AMD EPYC).", "rev-vdW-DF2 single point on a slab in our DFT code, with a search for lower electronic states, 3 runs (72 to 87 atoms): 25 to 372 s each on 16 vCPUs (AMD EPYC).", "r²SCAN+rVV10 single point on a slab in our DFT code, with a search for lower electronic states, 2 runs (72 to 87 atoms): 122 to 182 s each on 16 vCPUs (AMD EPYC).", "optB88-vdW single point on a slab in our DFT code, with a search for lower electronic states, 2 runs (72 to 87 atoms): 38 to 103 s each on 16 vCPUs (AMD EPYC, Intel Xeon).", "RPBE single point on a slab in our DFT code, with a search for lower electronic states, 2 runs (72 to 87 atoms): 29 to 119 s each on 16 vCPUs (AMD EPYC, Intel Xeon).", "searches for saddles and their ends with a learned potential, and not DFT (87 atoms): 12 s on one shared H100.", "rev-vdW-DF2 force constants of an adsorbate by finite differences in our DFT code, 3 runs (87 atoms): 539 to 631 s each on 16 vCPUs (AMD EPYC)."]}